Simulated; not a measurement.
{"formula": "Fe2TiSi", "space_group": "Fm-3m", "property": "lattice thermal conductivity", "of": {"temperature_K": 300}, "method": {"name": "the phonons' Boltzmann equation with three-phonon, four-phonon and isotope scattering, and wave-like tunnelling between branches, on forces from r²SCAN", "program": "The DFT code, phono3py 4.13 and FourPhonon 1.3, with our own scripts for the force constants", "known_error": "In our test of r²SCAN near 300 K on 44 crystals that are bonded in three dimensions, it lay typically 13% above single crystals' measured values and 50% above polycrystals', and one in ten was off by a factor of 2."}, "notes": ["The crystal is taken as perfectly ordered, and any mixing of its elements on one kind of site, as in a solid solution, would usually lower the conductivity, and greatly if their masses differ widely.", "The conductivity is a mean over directions, for the perfect lattice as it is at 0 K, whether or not that survives to this temperature.", "The force constants were fitted to the forces in 72 randomly displaced supercells, with Born charges found by perturbation theory with r²SCAN.", "The strongest bonds set the cubic forces' share, which says little of a loosely held atom.", "The carriers' medians are weighted by the heat that each mode carries, and that of the free path needn't be the product of the other two. These medians follow whichever modes still carry the heat, so more scattering can raise them.", "Branches are counted from the lowest at each wavevector.", "The phonons' mesh has 3,375 wavevectors, and a listed mode's share of the heat is that of all its equivalent wavevectors together. The modes nearest Γ also stand for the longer waves that the mesh misses, so their shares, and those of the lowest frequencies, depend on the mesh.", "The grains' walls are taken to scatter every phonon.", "Wavevectors q are in the reciprocal axes of the conventional cell.", "The remaining notes are on the crystal's structure and ground state.", "In an intermetallic compound, boride, carbide or silicide of a transition metal, the gap in r²SCAN can be too wide as well as too narrow."], "values": {"conductivity_W_per_m_K": 79, "isotopically_pure_conductivity_W_per_m_K": 99, "conductivity_in_100_nm_grains_W_per_m_K": 46, "frequency_below_which_heat_is_carried_in_100_nm_grains_cm-1": {"50%": 222, "90%": 315}, "percent_of_heat_by_the_lowest_three_branches_in_100_nm_grains": 65, "lattice_thermal_diffusivity_mm2_per_s": 25, "isochoric_heat_capacity_MJ_per_m3_K": 3.1, "heat_carriers": {"median_free_path_nm": 55, "median_speed_km_per_s": 3.8, "median_lifetime_ps": 18, "percent_of_heat_capacity_that_carries_half_the_heat": 8.0}, "frequency_below_which_heat_is_carried_cm-1": {"50%": 209, "90%": 305}, "percent_of_heat_by_frequency_cm-1": {"0 to 50": 3, "50 to 100": 10, "100 to 150": 10, "150 to 200": 23, "200 to 250": 23, "250 to 300": 20, "300 to 350": 9, "over 350": 3}, "percent_of_heat_by_branch": {"1": 20, "2": 21, "3": 32, "4": 6, "5": 4, "6": 5, "7 to 12": 12}, "modes_that_carry_the_most_heat": [{"branch": 3, "at": "q = (1/15, 1/15, 1/15)", "equivalent_wavevectors": 8, "frequency_cm-1": 56, "speed_km_per_s": 8.1, "lifetime_ps": 66, "percent_of_heat": 2.1}, {"branch": 3, "at": "q = (1/3, 1/5, 1/15)", "equivalent_wavevectors": 48, "frequency_cm-1": 181, "speed_km_per_s": 6.8, "lifetime_ps": 23, "percent_of_heat": 1.9}, {"branch": 3, "at": "q = (2/5, 4/15, 2/15)", "equivalent_wavevectors": 48, "frequency_cm-1": 220, "speed_km_per_s": 5.8, "lifetime_ps": 25, "percent_of_heat": 1.6}, {"branch": 3, "at": "q = (7/15, 1/5, 1/15)", "equivalent_wavevectors": 48, "frequency_cm-1": 225, "speed_km_per_s": 5.7, "lifetime_ps": 25, "percent_of_heat": 1.5}, {"branch": 3, "at": "q = (1/5, 1/15, 1/15)", "equivalent_wavevectors": 24, "frequency_cm-1": 106, "speed_km_per_s": 7.8, "lifetime_ps": 18, "percent_of_heat": 1.2}, {"branch": 2, "at": "q = (1/15, 1/15, 1/15)", "equivalent_wavevectors": 8, "frequency_cm-1": 34, "speed_km_per_s": 5.0, "lifetime_ps": 93, "percent_of_heat": 1.2}, {"branch": 1, "at": "q = (1/15, 1/15, 1/15)", "equivalent_wavevectors": 8, "frequency_cm-1": 34, "speed_km_per_s": 5.0, "lifetime_ps": 93, "percent_of_heat": 1.2}, {"branch": 3, "at": "q = (2/15, 0, 0)", "equivalent_wavevectors": 6, "frequency_cm-1": 65, "speed_km_per_s": 8.1, "lifetime_ps": 47, "percent_of_heat": 1.1}], "heat_capacity_weighted_anharmonic_linewidth_percent_of_frequency": 0.14, "cubic_forces_at_classical_thermal_displacements_percent_of_harmonic": 9, "four_phonon_percent_of_heat_carrying_phonons_scattering": 7, "tunnelling_percent_of_conductivity": 0}, "structure": {"cell": {"a": 5.644}, "sites": [["Fe", "8c", 0.25, 0.25, 0.25], ["Ti", "4a", 0, 0, 0], ["Si", "4b", 0.5, 0.5, 0.5]], "relaxed_in": "r²SCAN", "starting_structure": "a calculated one from the Materials Cloud three-dimensional crystals database, as copied in the data set Massive Atomic Diversity"}, "ground_state": {"method": "r²SCAN", "program": "dft", "energy_above_hull_meV_per_atom": 0, "magnetic_order": "none"}, "notes_on_the_results": {"notes": ["The conductivity would be 9% higher without four-phonon scattering, and 2% lower in the relaxation-time approximation.", "Our own correction for the longest sound waves, which phono3py's mesh samples poorly, gives 3% of the conductivity.", "By the fitted force constants, the lowest optical mode at Γ is 314 cm⁻¹, with 56% of its kinetic energy on Ti and 38% on Fe; and the lowest mode of the waves that double the cell, at L, is 206 cm⁻¹, moving the atoms mostly across the wavevector, with 62% of its kinetic energy on Fe and 38% on Ti.", "A separate calculation of its harmonic spectrum, by frozen waves, found no imaginary mode at its own wavevectors."]}, "run_times": {"this_property": ["Drawing of randomly displaced supercells: 1 s on 4 vCPUs (AMD EPYC).", "r²SCAN single point, 72 runs: from 10 s (16 atoms, 3×3×3 k-mesh) to 35 s (32 atoms, 18 k-points) on 4 vCPUs (AMD EPYC), summing to 26 min.", "r²SCAN single point, 4 runs (32 atoms): from 16 s to 21 s (both of those: 36 k-points) on 16 vCPUs (AMD EPYC), summing to 76 s.", "r²SCAN DFPT permittivity and Born charges with their ground state (4 atoms, 8×8×8 k-mesh, further k-points of its own for the field's response): 12 s on 4 vCPUs (AMD EPYC).", "phono3py and FourPhonon, phonon Boltzmann transport with three-phonon scattering and randomly sampled four-phonon processes, after a fit of force constants to given forces (4 atoms, 3,375 three-phonon q-points): 1.7 min on 16 vCPUs (AMD EPYC).", "Together these used 2.6 vCPU-hours."]}}